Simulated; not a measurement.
{"formula": "NaCr3O8", "space_group": "C2/m", "property": "surface energy and band edges", "of": {"face": "(1 0 -1)", "termination": "2 O, with 2 O at 0.22 Å and Cr at 0.70 Å beneath it as cut"}, "method": {"name": "r²SCAN+U (U = 1 eV on Cr) on a slab, with HSE06 for the band edges that are marked so", "program": "dft", "known_error": "Magnets with a gap are untested, and on ten faces of other crystals ionisation energies were on average 0.8 eV too low in r²SCAN and 0.4 eV off in HSE06, and up to 1.7 and 1.1 too low. No slab in those tests had a U."}, "notes": ["The slab was started in the crystal's magnetic order, and no other was tried at the face.", "The band edges are the crystal's own, and leave out the face's states in the gap.", "The moments are sizes, for each element's outermost atoms, however deep those lie. Each is within a sphere whose radius is about 0.4 of its atom's shortest bond, so a change in that bond at the face changes the value by that alone.", "The cut breaks 6.7 Na–O (2.42 Å) and 3.4 Cr–O (1.94 Å) bonds per nm², for the two new faces together.", "With a U, the d or f electrons at a face may have several states, and no other was sought.", "The slab is bare and stoichiometric. A learned potential (PET-OMat) chose its cut and starting positions, from which r²SCAN+U relaxed it, with its middle held. A reconstruction may have been missed.", "The remaining notes are on the crystal's structure and ground state.", "In our tests on oxides, the gap in r²SCAN with a U missed measured ones by 0.5 eV on average, and was about as often too wide as too narrow.", "r²SCAN+U can choose the wrong magnetic order, or give one to a crystal that really has none."], "values": {"surface_energy_J_per_m2": 0.46, "ionisation_energy_eV": 7.52, "electron_affinity_eV": 5.6, "ionisation_energy_hse06_eV": 8.39, "electron_affinity_hse06_eV": 5.24, "gap_at_face_eV": 1.57, "filled_surface_states_above_valence_top_eV": 0.36, "tensile_surface_stress_averaged_over_directions_N_per_m": 0.2, "outer_atoms_move_out_from_slab_middle_A": {"O": {"least": -0.02, "greatest": 0.21}}, "moment_within_spheres_of_topmost_atoms_μB": {"Cr": 0.05}, "their_moment_within_spheres_in_the_crystal_μB": {"Cr": 0.05}}, "structure": {"cell": {"a": 8.458, "b": 5.468, "c": 6.801, "beta": 89.5}, "sites": [["Na", "2a", 0, 0, 0], ["Cr", "2c", 0, 0, 0.5], ["Cr", "4i", 0.3608, 0, 0.274], ["O", "4i", 0.2263, 0, 0.4481], ["O", "4i", 0.2811, 0, 0.0637], ["O", "8j", 0.0274, 0.2478, 0.7061]], "relaxed_in": "r²SCAN+U (U = 1 eV on Cr)", "starting_structure": "a calculated one from the Materials Project", "slab": {"atoms": 144, "thickness_A": 15.8, "surface_cell": {"a": 10.94, "b": 10.9, "gamma": 90.0}}}, "ground_state": {"method": "r²SCAN+U", "program": "dft", "energy_above_hull_meV_per_atom": 0, "magnetic_order": "antiferromagnetic"}, "run_times": {"this_property": ["The learned potential PET-OMat, first guess at the structure, which DFT may not use (24 atoms): 10 s on 4 vCPUs (AMD EPYC).", "The learned potential PET-OMat, screening and relaxations of candidate slabs, 3 runs (at most 96 atoms): from 3.8 min (1 face) to 21 min (12 faces) on 16 vCPUs, summing to 31 min.", "r²SCAN+U relaxation in a fixed cell, 6 runs (spin-polarised, cell with vacuum): from 46 s (48 atoms, 8 k-points, 5 steps) to 3.9 min (144 atoms, 4 k-points, 6 steps) on 16 vCPUs (AMD EPYC), summing to 14 min.", "r²SCAN+U single point, 12 runs (spin-polarised): from 8 s (24 atoms, 40 k-points) to 2.3 min (144 atoms, 4 k-points, cell with vacuum) on 16 vCPUs (AMD EPYC), summing to 12 min.", "r²SCAN+U single point with band energies, 4 runs (spin-polarised): from 8 s (24 atoms, 24 k-points, bands at 1 k-point) to 4.9 min (144 atoms, 4 k-points, bands at 14 k-points, cell with vacuum) on 16 vCPUs (AMD EPYC), summing to 11 min.", "HSE06 single point with band energies (24 atoms, 24 k-points, bands at 4 k-points, spin-polarised): 50 s on 16 vCPUs (AMD EPYC).", "HSE06 single point, 3 runs (spin-polarised, cell with vacuum): from 2.8 min (48 atoms, 6 k-points) to 11 min (96 atoms, 4 k-points) on 16 vCPUs (AMD EPYC), summing to 24 min.", "Together these used 25 vCPU-hours.", "These runs were for 3 cuts of its faces together."]}}